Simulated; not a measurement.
{"material": "amorphous SiO₂/largely crystalline HfO₂ with an oxide layer of 50% Ag and 50% Sn", "family": "dipole layers between amorphous silica and largely crystalline hafnia", "design": {"dopant": "Ag", "codopant": "Sn", "share": 50}, "added_cations_1e14_per_cm2": {"Ag": 3.63, "Sn": 3.63}, "method": "Learned potentials made this structure. NEP89 quenched the two films, and PET-MAD relaxed them, and then, with every mass set to 25 u, melted the middle of the stack at 5000 K, held it at 3200 K for 4.5 ps, cooled it to 1400 K in 9 ps and then to 100 K, and relaxed it. r²SCAN at 500 eV (PAW, Γ point, dipole correction) then relaxed it for up to 12 steps, towards 0.12 eV/Å. Atoms tagged 0 stayed where the potentials put them, and those tagged 2 moved as one body. The undoped stacks' and crystalline oxides' values were calculated beforehand in the DFT code, with the same PAW files. A threshold shift is the vacuum step of a blank, which is the same stack with a layer of HfO₂, less this stack's.", "check_against_measurements": "This method missed its check: for six elements, differences between mean shifts were 0.32 V off, where 0.25 was allowed and predicting no change gives 0.44. That supports a large change's direction, and not its size. The other quantities are unchecked. No measured shift was compared for Ag. No measured shift was compared for Sn.", "limits": "There is no silicon channel, gate metal or fixed charge, and the layer was put at the interface by hand. The potentials have no explicit long-range electrostatics. PET-MAD's energies favour large dipoles more than r²SCAN's do, so it probably exaggerates differences between layers. The slab's free faces can set its gap. The melt's height is fixed by an assumed volume for each oxide, which the added thickness mostly repeats.", "note": "This is one small glass. Its step scatters from glass to glass by 0.6 to 1.2 V, depending on the layer, so only the mean of many is a prediction. A state's shares are as the DFT code divides it among the atoms, and another division would give other shares.", "zero_of_the_shifts": "The blank only adds HfO₂ to HfO₂, which should shift nothing, yet its vacuum step lies 0.26 ± 0.05 V from that of the stack with no layer, for an unknown cause. So the zero of these shifts is unsure by about that much, and those from the blank were mostly more negative than the measured ones.", "threshold_shift_of_all_cells_V": {"mean": -0.548, "standard_error": 0.089, "cells": 108, "mean_from_the_stack_with_no_layer": -0.274}, "r2SCAN": {"vacuum_step_hafnia_less_silica_eV": -2.497, "slab_gap_eV": 2.487, "highest_filled_state_shares": {"O": 0.94, "Si": 0.05, "Hf": 0.0, "Sn": 0.0, "Ag": 0.01}, "lowest_empty_state_shares": {"O": 0.53, "Si": 0.01, "Hf": 0.08, "Sn": 0.16, "Ag": 0.23}, "threshold_shift_V": 0.904, "largest_force_left_eV_per_angstrom": 0.092, "dopants": {"Ag": {"effective_coordination_number": 2.74, "oxygen_bond_angstrom": 2.271, "share_of_its_oxygens_on_Si": 0.4, "share_of_its_oxygens_on_Hf": 0.6}, "Sn": {"effective_coordination_number": 5.52, "oxygen_bond_angstrom": 2.044, "share_of_its_oxygens_on_Si": 0.0, "share_of_its_oxygens_on_Hf": 1.0}}, "Si_O_Si_bridges": 47, "oxygens_on_one_Si": 3, "O_O_bonds": 0}, "structure_from_the_learned_potentials": {"cell_angstrom": [10.5, 10.5, 29.0], "elements": "O O O Si O O Si O O Si Si Si O O Si Si O Si O Si O Si Si Si O O Si O Si O O O Si Si O O Si O O Si O O Si O O O O O O O O O O Si O Si Si O O Si O O O O O O O O Si O O O O O O O Hf Hf Hf Hf Hf Hf O Hf O Hf O O O O Hf O Hf O O O Hf O O Hf O O O O O O Hf Hf O O O O Hf Hf O O O O O O O O O O Hf O O O O O Hf Hf Hf Hf O Hf O Hf O O O O O Hf O O O O Sn Sn Sn O O O Sn Ag O O Ag O Ag Ag", "tags": "100100001000001110111101111100100010100001000010111100110001100001110101211222212111111212221122221122111111212121212111212221212211222212121221111111111111111111", "positions_angstrom": [[0.99, 9.852, 13.51], [1.394, 6.51, 7.514], [8.62, 4.161, 5.256], [0.344, 6.579, 11.18], [8.257, 10.079, 8.796], [5.277, 7.773, 5.728], [3.845, 8.242, 6.296], [9.301, 0.424, 6.695], [4.789, 8.77, 9.947], [4.896, 7.31, 9.007], [1.675, 0.043, 8.882], [8.517, 4.153, 8.384], [9.757, 8.275, 7.428], [2.667, 0.768, 7.845], [8.351, 10.021, 10.43], [6.929, 2.312, 11.182], [8.939, 9.787, 13.5], [6.628, 7.547, 6.582], [3.697, 6.212, 9.615], [3.384, 0.971, 11.133], [4.135, 1.835, 9.984], [6.852, 7.403, 11.394], [4.367, 3.67, 6.299], [4.594, 8.756, 11.549], [9.86, 10.105, 11.106], [5.889, 6.642, 10.386], [8.409, 4.932, 11.34], [0.014, 7.813, 12.222], [2.022, 5.938, 6.131], [6.277, 7.185, 8.149], [7.896, 8.506, 10.803], [3.202, 4.806, 6.165], [3.911, 0.792, 6.834], [8.727, 9.536, 7.346], [6.481, 2.71, 9.665], [3.847, 7.892, 7.9], [10.223, 9.418, 12.557], [3.892, 2.138, 5.876], [4.679, 3.568, 7.888], [0.535, 7.675, 8.234], [0.061, 2.708, 6.425], [9.957, 5.29, 11.648], [7.195, 4.681, 5.927], [7.486, 8.92, 6.514], [1.434, 8.998, 8.478], [0.747, 5.16, 5.414], [3.015, 9.139, 16.107], [3.81, 9.864, 6.054], [0.081, 7.078, 9.68], [7.492, 0.775, 11.095], [5.955, 8.357, 12.407], [3.058, 2.159, 12.207], [7.202, 4.192, 7.465], [10.064, 4.243, 6.076], [4.661, 6.845, 17.955], [3.408, 6.081, 11.189], [5.148, 2.332, 8.817], [7.341, 6.294, 5.865], [0.371, 0.977, 8.681], [4.224, 3.249, 12.585], [2.142, 0.221, 10.42], [2.702, 7.331, 5.542], [9.688, 4.899, 7.527], [8.979, 2.593, 8.501], [5.714, 4.137, 5.449], [1.793, 5.923, 11.456], [10.141, 3.597, 16.958], [8.279, 4.972, 9.734], [9.943, 1.676, 7.549], [3.61, 7.515, 11.987], [5.21, 1.019, 7.83], [4.159, 10.28, 11.951], [9.985, 0.707, 23.744], [7.601, 3.882, 17.8], [0.686, 1.486, 18.814], [1.236, 3.1, 21.728], [2.988, 4.517, 22.209], [1.236, 1.855, 23.316], [8.242, 7.099, 23.319], [8.207, 0.136, 15.134], [6.488, 4.518, 22.208], [8.025, 3.012, 19.611], [3.369, 1.817, 18.349], [8.413, 7.934, 19.676], [6.407, 4.256, 20.043], [1.404, 2.498, 17.389], [4.898, 9.642, 18.116], [8.247, 8.349, 21.736], [6.591, 0.59, 16.405], [1.238, 5.628, 21.928], [9.989, 9.763, 22.222], [1.239, 8.349, 21.735], [10.416, 5.362, 18.377], [10.117, 6.874, 19.891], [9.992, 8.396, 23.698], [2.987, 8.398, 23.692], [8.237, 1.852, 23.314], [2.986, 3.15, 23.684], [8.302, 9.248, 18.143], [8.462, 3.849, 15.917], [9.986, 3.148, 23.689], [4.737, 0.379, 21.925], [10.036, 9.458, 20.084], [7.418, 8.668, 15.497], [1.905, 0.923, 16.289], [9.207, 5.405, 14.917], [4.82, 8.206, 19.611], [1.33, 8.113, 19.663], [4.739, 5.632, 21.921], [4.189, 3.396, 14.205], [6.485, 3.149, 23.68], [3.154, 4.315, 20.115], [2.985, 9.766, 22.218], [6.713, 0.134, 18.358], [2.992, 5.955, 23.737], [1.128, 9.356, 17.948], [8.239, 0.376, 21.929], [9.693, 4.2, 19.846], [3.118, 7.071, 20.032], [9.861, 0.056, 16.238], [2.987, 0.709, 23.74], [6.177, 1.721, 19.469], [1.235, 0.377, 21.931], [4.735, 3.105, 21.725], [6.487, 9.766, 22.217], [1.818, 4.393, 17.775], [6.489, 5.955, 23.736], [6.542, 9.421, 20.104], [8.243, 3.1, 21.727], [8.24, 5.628, 21.925], [1.136, 9.533, 15.466], [4.579, 2.967, 19.569], [4.736, 1.855, 23.31], [4.74, 7.102, 23.315], [9.988, 5.953, 23.741], [9.989, 4.515, 22.213], [10.483, 7.884, 15.512], [1.239, 7.1, 23.32], [6.657, 6.944, 19.473], [6.49, 8.397, 23.689], [2.984, 9.566, 19.846], [4.738, 8.354, 21.733], [6.485, 0.709, 23.738], [2.997, 10.34, 17.823], [8.019, 3.404, 11.747], [8.28, 2.18, 14.938], [6.918, 5.754, 16.131], [5.662, 2.524, 12.189], [9.965, 0.008, 18.323], [3.16, 5.626, 18.57], [6.333, 5.501, 18.087], [4.038, 4.731, 11.913], [1.443, 6.718, 18.175], [8.861, 6.491, 17.71], [8.603, 7.134, 15.772], [5.139, 8.604, 15.532], [4.714, 4.262, 17.983], [7.625, 6.139, 12.121], [5.472, 4.827, 14.961], [8.475, 1.297, 18.662], [5.31, 1.929, 15.336], [0.698, 6.144, 13.981]]}, "structure_after_r2SCAN": {"cell_angstrom": [10.5, 10.5, 29.0], "elements": "O O O Si O O Si O O Si Si Si O O Si Si O Si O Si O Si Si Si O O Si O Si O O O Si Si O O Si O O Si O O Si O O O O O O O O O O Si O Si Si O O Si O O O O O O O O Si O O O O O O O Hf Hf Hf Hf Hf Hf O Hf O Hf O O O O Hf O Hf O O O Hf O O Hf O O O O O O Hf Hf O O O O Hf Hf O O O O O O O O O O Hf O O O O O Hf Hf Hf Hf O Hf O Hf O O O O O Hf O O O O Sn Sn Sn O O O Sn Ag O O Ag O Ag Ag", "tags": "100100001000001110111101111100100010100001000010111100110001100001110101211222212111111212221122221122111111212121212111212221212211222212121221111111111111111111", "positions_angstrom": [[1.226, 9.763, 13.164], [1.394, 6.51, 7.514], [8.62, 4.161, 5.256], [0.403, 6.448, 11.103], [8.257, 10.079, 8.796], [5.277, 7.773, 5.728], [3.845, 8.242, 6.296], [9.301, 0.424, 6.695], [4.789, 8.744, 9.96], [4.896, 7.31, 9.007], [1.675, 0.043, 8.882], [8.517, 4.153, 8.384], [9.757, 8.275, 7.428], [2.667, 0.768, 7.845], [8.402, 9.991, 10.402], [6.97, 2.268, 11.169], [9.134, 9.66, 13.226], [6.628, 7.547, 6.582], [3.742, 6.174, 9.59], [3.405, 0.934, 11.127], [4.14, 1.836, 9.996], [6.895, 7.382, 11.4], [4.367, 3.67, 6.299], [4.602, 8.71, 11.554], [9.981, 9.988, 10.884], [5.904, 6.629, 10.422], [8.434, 4.903, 11.317], [0.114, 7.687, 12.119], [2.022, 5.938, 6.131], [6.277, 7.185, 8.149], [7.906, 8.496, 10.805], [3.202, 4.806, 6.165], [3.911, 0.792, 6.834], [8.727, 9.536, 7.346], [6.493, 2.667, 9.667], [3.847, 7.892, 7.9], [10.415, 9.303, 12.304], [3.892, 2.138, 5.876], [4.679, 3.568, 7.888], [0.535, 7.675, 8.234], [0.061, 2.708, 6.425], [10.004, 5.178, 11.558], [7.195, 4.681, 5.927], [7.486, 8.92, 6.514], [1.434, 8.998, 8.478], [0.747, 5.16, 5.414], [3.405, 8.85, 15.67], [3.81, 9.864, 6.054], [0.1, 6.994, 9.638], [7.6, 0.757, 11.116], [5.973, 8.323, 12.426], [3.076, 2.105, 12.222], [7.202, 4.192, 7.465], [10.064, 4.243, 6.076], [5.081, 6.484, 17.531], [3.478, 6.006, 11.159], [5.148, 2.332, 8.817], [7.341, 6.294, 5.865], [0.371, 0.977, 8.681], [4.266, 3.172, 12.569], [2.162, 0.196, 10.416], [2.702, 7.331, 5.542], [9.688, 4.899, 7.527], [8.979, 2.593, 8.501], [5.714, 4.137, 5.449], [1.86, 5.799, 11.408], [10.543, 3.327, 16.509], [8.234, 4.969, 9.728], [9.943, 1.676, 7.549], [3.638, 7.442, 11.986], [5.21, 1.019, 7.83], [4.172, 10.233, 11.956], [10.408, 0.329, 23.299], [8.032, 3.588, 17.381], [1.1, 1.204, 18.383], [1.659, 2.722, 21.283], [3.411, 4.139, 21.765], [1.659, 1.476, 22.871], [8.665, 6.721, 22.874], [8.526, -0.049, 14.878], [6.911, 4.14, 21.764], [8.454, 2.689, 19.181], [3.795, 1.485, 17.92], [8.844, 7.587, 19.209], [6.824, 3.927, 19.604], [1.779, 2.194, 16.925], [5.315, 9.285, 17.698], [8.67, 7.97, 21.292], [6.879, 0.367, 16.072], [1.66, 5.25, 21.484], [10.412, 9.385, 21.777], [1.662, 7.971, 21.291], [10.831, 5.056, 17.947], [10.56, 6.538, 19.468], [10.415, 8.017, 23.254], [3.41, 8.019, 23.247], [8.66, 1.474, 22.869], [3.408, 2.772, 23.24], [8.721, 8.96, 17.727], [8.856, 3.644, 15.487], [10.409, 2.77, 23.245], [5.16, 0.001, 21.481], [10.461, 9.11, 19.645], [7.788, 8.424, 15.188], [2.351, 0.633, 15.864], [9.63, 5.206, 14.513], [5.233, 7.852, 19.169], [1.758, 7.781, 19.214], [5.162, 5.254, 21.476], [4.258, 3.332, 14.19], [6.908, 2.77, 23.235], [3.59, 3.971, 19.678], [3.408, 9.387, 21.774], [7.101, -0.193, 17.986], [3.415, 5.576, 23.293], [1.547, 9.067, 17.526], [8.662, -0.003, 21.485], [10.114, 3.873, 19.411], [3.532, 6.715, 19.591], [10.265, -0.143, 15.87], [3.41, 0.331, 23.296], [6.606, 1.391, 19.096], [1.658, -0.001, 21.486], [5.158, 2.727, 21.281], [6.91, 9.388, 21.773], [2.226, 4.06, 17.375], [6.912, 5.577, 23.292], [6.954, 9.053, 19.676], [8.666, 2.722, 21.283], [8.663, 5.25, 21.481], [1.52, 9.306, 15.067], [4.998, 2.617, 19.126], [5.159, 1.477, 22.865], [5.163, 6.723, 22.871], [10.411, 5.575, 23.297], [10.412, 4.137, 21.769], [10.864, 7.67, 15.142], [1.662, 6.722, 22.876], [7.08, 6.605, 19.03], [6.913, 8.019, 23.245], [3.411, 9.205, 19.418], [5.161, 7.976, 21.289], [6.908, 0.33, 23.294], [3.433, 10.024, 17.385], [8.013, 3.396, 11.756], [8.577, 1.964, 14.587], [7.363, 5.453, 15.742], [5.696, 2.429, 12.187], [10.388, -0.288, 17.929], [3.578, 5.277, 18.134], [6.743, 5.16, 17.676], [4.106, 4.66, 11.895], [1.871, 6.397, 17.717], [9.292, 6.232, 17.305], [8.998, 6.91, 15.365], [5.484, 8.379, 14.928], [5.149, 3.906, 17.535], [7.697, 6.133, 12.128], [5.73, 4.734, 14.651], [8.882, 0.977, 18.256], [5.525, 1.804, 15.158], [1.255, 5.914, 13.804]]}, "run_times": ["melt and quench of 2 cells with the learned potential PET-MAD, 64 runs (162 atoms): 2,588 to 4,811 s each on 4 vCPUs (AMD EPYC, Intel Xeon).", "r²SCAN relaxation, 127 runs (162 atoms): 123 to 1,212 s each on 16 vCPUs (AMD EPYC, Intel Xeon).", "HSE06 single point, 3 runs (162 atoms): 427 to 565 s each on 16 vCPUs (AMD EPYC)."]}